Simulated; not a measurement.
{"formula": "NbCo2Pt", "space_group": "P4/mmm", "property": "magnetic moments under pressure", "method": {"name": "r²SCAN, from cells of slightly less and more volume with the shape and atoms relaxed, at 0 K", "program": "dft", "known_error": "In our tests of r²SCAN on three strongly magnetic metals, the net moment's fall with pressure was within 12% of the measured one in two of them, but three times too small in YFe₂, and in 29 crystals whose d ln m/d ln V was 1 or more, another meta-GGA found no magnetic order in half, and typically differed by a factor of two in the rest."}, "notes": ["The values leave out spin–orbit coupling.", "The remaining notes are on the crystal's structure and ground state.", "r²SCAN puts the magnetic metals Cr, Fe and Co too low in energy beside many of their compounds, so one that has been made can seem unstable, most of all where that element is among its competing phases.", "r²SCAN can give a metal moments that are too large, or that the real one lacks, and can choose the wrong order."], "values": {"log_moment_slope_with_log_volume": 2.62, "hydrostatic_bulk_modulus_GPa": 243}, "structure": {"cell": {"a": 3.809, "c": 3.633}, "sites": [["Nb", "1a", 0, 0, 0], ["Co", "2e", 0, 0.5, 0.5], ["Pt", "1c", 0.5, 0.5, 0]], "relaxed_in": "r²SCAN", "starting_structure": "a calculated one from the Alexandria database"}, "ground_state": {"method": "r²SCAN", "program": "dft", "energy_above_hull_meV_per_atom": 73, "magnetic_order": "ferromagnetic"}, "notes_on_the_results": {"notes": ["With 2% less and more volume (steps of 0.02 in ln V), and the shape and atoms relaxed, in the same magnetic order, the pressure changes by +5.10 and −4.62 GPa, which is a bulk modulus of 243 GPa. Each 1% of volume changes a by 0.30% and c by 0.40%.", "The integral of the spin density's size, which is 0.63 μB per atom, changes by −5.08% when squeezed and by +5.41% when stretched, so d ln m/d ln V is 2.62. The net moment changes by −0.014 and +0.015 μB per formula unit."]}, "run_times": {"this_property": ["r²SCAN relaxation in a fixed cell, 5 runs (4 atoms, 3,888 k-points, spin-polarised, 1 step): 9 to 12 s each on 16 vCPUs (AMD EPYC), summing to 55 s."]}}